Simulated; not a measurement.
{"formula": "In2HfF6", "space_group": "P-3m1", "property": "Bader charges", "method": {"name": "r²SCAN, with Bader's analysis of the density", "program": "our DFT code", "known_error": "In our tests on over 100 crystals, our DFT code's and VASP's mean charges of an element differed by 0.01 e in the median, and by about 0.3 e at most, in perchlorates, where our DFT code's match a calculation with all the electrons."}, "notes": ["A Bader charge is not an oxidation state: in a salt it's usually smaller, and in an alloy it also counts how the atoms share the space.", "Our own script averages the atoms' charges, and gives any maximum of the density on a bond between two like atoms of a non-metal or metalloid to those atoms.", "The values leave out spin–orbit coupling.", "The remaining notes are on the crystal's structure and ground state.", "The gap of a halide in r²SCAN is typically 25 to 35% too narrow, by our tests."], "caution": "The crystal's structure or ground state is in some doubt; see the notes after the results.", "structure": {"cell": {"a": 5.778, "c": 6.576}, "sites": [["In", "2d", "1/3", "2/3", 0.5873], ["Hf", "1a", 0, 0, 0], ["F", "6i", 0.1625, 0.8375, 0.8223]], "relaxed_in": "r²SCAN", "starting_structure": "a calculated one from the Open Quantum Materials Database"}, "values": {"mean_charges_e": {"In": 0.87, "Hf": 2.93, "F": -0.78}, "mean_basin_volumes_Å3": {"In": 31.5, "Hf": 9.8, "F": 17.3}}, "ground_state": {"method": "r²SCAN", "program": "our DFT code", "energy_above_hull_meV_per_atom": 27, "magnetic_order": "none"}, "notes_on_the_results": {"notes": ["The basins leave out 7% of the cell, where the density is under 0.001 electrons per bohr³.", "The remaining notes are on the crystal's structure and ground state.", "The crystal's relaxation moved far from the starting structure."]}, "run_times": {"this_property": ["Our DFT code, r²SCAN single point with Bader charges (9 atoms, 288 k-points): 14 s on 4 vCPUs (Intel Xeon)."]}}